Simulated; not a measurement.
{"formula": "Na5Mo2F13", "space_group": "C2/m", "property": "orbital make-up of the electronic states", "method": {"name": "r²SCAN+U (U = 2.7 eV on Mo), with Löwdin's projections of the states", "program": "our DFT code", "known_error": "In our tests on eleven compounds of Cr to Ni, VASP's U, which acts on other orbitals than our DFT code's, gave the d states 1 to 9 points more of the valence edge, in one made the lowest empty state another band's, and moved the d states' centre up by up to 0.4 eV and the anion's p down by up to 0.6 in the five where those were compared, while another choice of orbitals often changes a share by 10 to 60% of itself."}, "notes": ["Our DFT code projects the states on free atoms' orbitals, made orthogonal by Löwdin's method, and our own script averages over energy, so counts and shares are approximate.", "A shell's centre is the mean energy of the middle 80% of its filled states, over all its element's atoms, and its marks are the means around their 10% and 90% points. Its count includes its share of the bonds, so a formally empty shell has one too.", "What a shell has below the lowest energy that is counted, as in the 2s bands of N, O and F, is left out, so its count can be short.", "Energies are from the valence-band top, and states are counted down to −12 eV. A shell may have gaps between its marks, so its centre is a mean and needn't be a level. Weight in a distant band can pull a mark far out, and the centre too.", "The U lowers the filled states of the shell that it acts on and raises the empty ones, so these figures depend on its size.", "The shares of the highest filled and the lowest empty state are means over any states that are degenerate with them. Those within 0.3 eV can differ, since a flatter band nearby can outweigh that state.", "The rest of the states lies in shells that aren't named, such as most elements' outer s, or in no orbital, as between the atoms. Most metals' empty p shells aren't projected on, so their neighbours' counts and shares take in part of that weight.", "The remaining notes are on the crystal's structure and ground state.", "The gap in r²SCAN+U may be too narrow, but a U on Mo or W can also open a gap in a crystal that is really a metal.", "r²SCAN+U can choose the wrong magnetic order, or give one to a crystal that really has none."], "caution": "The crystal's structure or ground state is in some doubt; see the notes after the results.", "structure": {"cell": {"a": 11.421, "b": 5.436, "c": 8.302, "beta": 97.01}, "sites": [["Na", "2a", 0, 0, 0], ["Na", "4i", 0.1623, 0, 0.4258], ["Na", "4i", 0.28, 0, 0.8463], ["Mo", "4i", 0.4262, 0, 0.2593], ["F", "2d", 0, 0.5, 0.5], ["F", "8j", 0.0594, 0.2619, 0.2461], ["F", "8j", 0.1344, 0.2795, 0.9256], ["F", "8j", 0.1824, 0.2621, 0.6434]], "relaxed_in": "r²SCAN+U (U = 2.7 eV on Mo)", "starting_structure": "a calculated one from the Open Quantum Materials Database"}, "values": {"filled_shells": {"Mo 4d": {"electrons_per_atom": 3.4, "centre_eV": -3.63, "lower_mark_eV": -6.1, "upper_mark_eV": 0.0}, "F 2p": {"electrons_per_atom": 5.6, "centre_eV": -3.81, "lower_mark_eV": -5.5, "upper_mark_eV": -2.5}}, "shares_within_0.3_eV_of_the_valence_band_top_percent": {"Mo 4d": 60, "F 2p": 37, "the rest": 4}, "shares_within_0.3_eV_of_the_conduction_band_bottom_percent": {"Mo 4d": 72, "F 2p": 23, "the rest": 6}, "shares_of_the_highest_filled_state_percent": {"Mo 4d": 59, "F 2p": 38, "the rest": 3}, "shares_of_the_lowest_empty_state_percent": {"Mo 4d": 72, "F 2p": 21, "the rest": 6}}, "ground_state": {"method": "r²SCAN+U", "program": "our DFT code", "energy_above_hull_meV_per_atom": 0, "magnetic_order": "antiferromagnetic"}, "notes_on_the_results": {"notes": ["The remaining notes are on the crystal's structure and ground state.", "In rougher runs, whose k-points may differ, another magnetic order lies only 2.0 meV per Mo above the one that is given, and has a gap in r²SCAN+U that is about 0.3 eV narrower.", "The electrons with a U may settle in several states, and this is the lowest that a search found in this cell."]}, "run_times": {"this_property": ["Our DFT code, r²SCAN+U single point with density of states (20 atoms, 75 k-points, 1,008-point k-mesh for the density of states, spin-polarised): 2.1 min on 16 vCPUs (AMD EPYC)."]}}